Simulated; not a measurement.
{"material": "amorphous Ge₂₉Sb₁₄Se₅₇", "family": "infrared chalcogenide glasses", "design": {"base": "Se", "second": "Ge", "second_percent": 29, "third": "Sb", "third_percent": 14, "fourth": null, "fourth_percent": 0}, "nominal_atomic_percent": {"Ge": 29.0, "Sb": 14.0, "Se": 57.0}, "method": "One cell of this glass, which learned potentials quenched from the melt and DFT then relaxed. One cell's values scatter about the glass's. The melts were cooled under a load, which was chosen to bring six trial glasses near their measured densities. So fast a quench leaves more disorder than a real glass has, and the composition may really crystallise or unmix. VASP then calculated the cells in r²SCAN+rVV10 at one k-point, without spin. A cell counts as relaxed if no force is over 0.15 eV/Å. A learned potential proposes how the ions follow a strain or a field, and directions in which it slides are pinned. That can leave one cell's modulus a fifth too high. The moduli are Voigt's averages, an upper bound. Neighbours are counted within 0.4 Å of the sum of their covalent radii but not across four-membered rings, and their means are over the atoms. The mean bond length averages each kind of bond's median. The formation energy is from the elements' crystals and molecules, whose runs had their own cutoff and k-meshes, with no correction. The electrons' responses are plain r²SCAN's. The spectrum is of independent electrons on a finer mesh, with the empty bands raised by HSE06's shift. Tauc's line is fitted where α is 100,000 to 400,000 per cm. The index is at 1550 nm, from that spectrum alone. The index leaves out the defects' absorption, below the Tauc gap or under 0.25 eV in r²SCAN. A nearly gapless cell's index can be a fifth from the others'.", "check_against_measurements": {"summary": "Against measurements on chalcogenide films and glasses, this method's mean error, and its root-mean-square error in a change, were: density 3% low and 4% (32 cases, and 1 with no value); Young's modulus 14% low and 20% (32 cases); index 7% high and 11% (18 cases); dielectric constant κ 4% high and 24% (8 cases, and 2 with no value); Tauc gap 22% low and 29% (27 cases). Over amorphous materials of all sorts, they were 1% high and 2% for 50 bond lengths, and 1% high and 13% for 53 coordination numbers. Between like materials the Tauc gap did no better than predicting no change. There were too few cases to judge dielectric constant κ. No formation energy or thermal conductivity was compared.", "properties": {"density": {"bar": "met", "least_change_taken_as_resolved": "10%"}, "Young's modulus": {"bar": "missed, with an error in a change of 20%, against a bar of 13% and 44% for predicting no change", "least_change_taken_as_resolved": "22%"}, "refractive index": {"bar": "missed, with an error in a change of 11%, against a bar of 3.5% and 22% for predicting no change", "least_change_taken_as_resolved": "13%"}, "mean bond length": {"bar": "missed, with an error in a change of 2.7% among films, against a bar of 2% and 22% for predicting no change", "least_change_taken_as_resolved": "4%"}, "mean coordination number": {"bar": "missed, with an error in a change of 13% (15% among films), against a bar of 10% and 69% for predicting no change", "least_change_taken_as_resolved": "17%"}}, "failed": {"Tauc gap, between like materials": "an error in a change of 29%, against a bar of 9% and 24% for predicting no change"}}, "atoms_in_the_cell": {"Ge": 29, "Sb": 14, "Se": 57}, "density_g_per_cm3": 4.804, "youngs_modulus_gpa": 20.557, "mean_coordination": 2.72, "mean_bond_length_angstrom": 2.513, "formation_energy_ev_per_atom": -0.157, "bulk_modulus_gpa": 15.264, "shear_modulus_gpa": 8.058, "failures": [], "structure_from_the_learned_potential": {"cubic_cell_side_angstrom": 14.144, "positions_angstrom": {"Ge": [[1.051, 11.785, 10.712], [9.46, 2.139, 7.253], [1.901, 0.303, 6.874], [2.573, 10.322, 4.887], [12.74, 2.362, 1.147], [7.972, 5.323, 5.452], [10.364, 14.021, 4.558], [3.155, 9.067, 13.211], [13.584, 0.11, 3.732], [8.222, 8.37, 3.863], [10.493, 9.217, 8.398], [13.777, 8.005, 7.598], [11.502, 9.078, 3.6], [5.136, 7.724, 9.829], [8.63, 1.626, 0.261], [14.108, 7.393, 13.504], [2.412, 3.222, 8.492], [0.253, 0.821, 10.01], [3.593, 1.168, 11.418], [10.823, 4.648, 13.511], [11.53, 8.926, 0.334], [3.371, 10.347, 8.261], [4.013, 12.769, 14.099], [9.264, 11.849, 3.19], [10.905, 1.778, 11.871], [6.193, 7.563, 12.989], [8.671, 12.517, 7.22], [5.001, 10.905, 11.363], [11.172, 5.648, 6.897]], "Sb": [[7.232, 13.726, 10.75], [9.005, 9.456, 13.767], [0.854, 3.341, 4.478], [9.048, 5.315, 9.56], [5.709, 0.669, 2.429], [4.599, 5.449, 12.57], [4.489, 5.588, 6.262], [6.173, 5.764, 2.006], [3.833, 3.343, 4.585], [2.779, 6.846, 4.358], [13.66, 8.465, 10.295], [6.184, 0.233, 5.24], [11.822, 12.683, 10.311], [0.684, 10.849, 3.04]], "Se": [[5.166, 9.14, 0.307], [7.999, 13.842, 1.697], [13.957, 6.175, 11.471], [12.417, 9.967, 7.263], [13.212, 6.31, 5.983], [13.38, 9.645, 13.116], [5.198, 8.675, 7.704], [11.403, 1.078, 9.697], [6.133, 12.378, 13.058], [7.36, 12.008, 5.197], [8.588, 10.661, 8.729], [3.943, 1.852, 7.299], [3.69, 11.882, 6.266], [4.302, 12.581, 2.281], [12.47, 6.775, 0.947], [9.844, 9.987, 5.05], [0.398, 3.768, 1.862], [2.395, 3.185, 10.919], [11.051, 8.407, 10.548], [12.828, 2.943, 12.87], [13.41, 12.162, 4.781], [10.167, 0.044, 13.231], [13.566, 13.031, 12.187], [5.676, 5.421, 10.139], [9.434, 7.316, 7.293], [7.704, 0.363, 8.159], [9.17, 3.415, 11.789], [6.236, 4.094, 14.13], [5.752, 12.122, 9.377], [2.443, 5.502, 7.91], [2.033, 7.472, 0.45], [7.201, 3.938, 3.471], [3.633, 5.138, 2.458], [10.866, 13.159, 6.822], [1.807, 8.801, 6.773], [8.498, 1.517, 4.97], [2.614, 13.714, 9.922], [11.686, 10.765, 1.901], [11.468, 4.587, 8.979], [4.267, 8.929, 3.935], [1.672, 0.854, 4.192], [10.231, 7.198, 2.994], [3.028, 0.773, 13.693], [12.105, 1.649, 4.678], [0.361, 2.278, 7.749], [10.466, 3.16, 1.483], [6.809, 8.933, 11.074], [13.172, 0.018, 1.388], [13.846, 12.832, 8.654], [13.818, 8.625, 3.932], [3.018, 8.031, 10.994], [5.836, 1.776, 11.001], [7.826, 9.983, 1.904], [10.262, 4.329, 5.212], [2.211, 11.274, 13.475], [8.379, 6.953, 13.747], [7.651, 3.872, 7.797]]}}, "structure_relaxed_by_dft": {"cubic_cell_side_angstrom": 14.217, "positions_angstrom": {"Ge": [[1.027, 11.78, 10.949], [9.668, 2.288, 7.167], [2.026, 0.191, 7.178], [2.441, 10.413, 4.639], [12.693, 1.952, 1.316], [8.043, 5.405, 5.501], [10.46, 13.936, 4.444], [3.054, 9.181, 13.324], [13.967, 13.994, 3.703], [8.27, 8.398, 3.737], [10.555, 9.285, 8.504], [13.903, 8.027, 7.851], [11.558, 9.12, 3.465], [5.016, 7.927, 9.896], [8.779, 1.927, 0.212], [14.151, 7.181, 13.669], [2.443, 3.196, 8.656], [0.148, 0.768, 10.202], [3.603, 1.196, 11.604], [11.246, 4.908, 13.744], [11.193, 8.657, 0.412], [3.195, 10.458, 8.084], [3.997, 12.903, 14.194], [9.322, 11.801, 3.12], [11.023, 1.976, 11.841], [6.084, 7.784, 13.026], [8.861, 12.675, 7.289], [4.81, 11.203, 11.226], [11.188, 5.807, 7.023]], "Sb": [[7.253, 13.912, 10.782], [8.82, 9.763, 13.818], [0.943, 3.181, 4.525], [9.008, 5.175, 9.727], [5.954, 0.643, 2.37], [4.447, 5.678, 12.629], [4.423, 5.588, 6.417], [6.131, 5.876, 2.065], [3.893, 3.365, 4.634], [2.693, 6.864, 4.496], [13.589, 8.793, 10.715], [6.421, 0.34, 5.254], [11.816, 12.711, 10.314], [0.422, 10.855, 2.686]], "Se": [[5.084, 9.327, 0.318], [8.311, 14.062, 1.671], [13.982, 6.326, 11.46], [12.47, 9.994, 7.384], [13.252, 6.39, 6.144], [13.529, 9.486, 13.32], [5.043, 8.733, 7.717], [11.585, 1.071, 9.714], [6.052, 12.491, 13.016], [7.494, 12.166, 5.305], [8.697, 10.807, 8.776], [4.005, 1.888, 7.45], [3.673, 11.904, 6.075], [4.534, 12.665, 2.279], [13.045, 5.889, 1.017], [9.939, 9.937, 5.003], [0.657, 3.2, 2.01], [2.43, 3.228, 11.076], [10.963, 8.577, 10.731], [12.858, 3.137, 12.775], [13.477, 11.948, 4.754], [10.292, 0.261, 13.253], [13.446, 12.87, 12.322], [5.593, 5.624, 10.22], [9.444, 7.445, 7.372], [7.895, 0.47, 8.18], [8.982, 3.23, 11.576], [6.146, 4.314, 14.166], [5.849, 12.335, 9.3], [2.36, 5.474, 8.016], [2.081, 7.466, 0.446], [7.241, 4.046, 3.473], [3.597, 5.168, 2.59], [11.055, 13.296, 6.782], [1.679, 8.933, 6.626], [8.733, 1.561, 4.865], [2.701, 13.694, 10.254], [11.622, 10.815, 1.743], [11.469, 4.657, 9.077], [4.192, 8.87, 3.92], [1.83, 0.645, 4.621], [10.241, 7.318, 2.619], [3.098, 0.881, 13.907], [12.277, 1.429, 4.127], [0.4, 2.167, 7.991], [10.471, 3.437, 1.468], [6.627, 9.218, 11.126], [0.129, 13.589, 1.477], [13.966, 12.831, 8.822], [13.797, 8.509, 3.736], [2.865, 8.22, 11.073], [5.799, 1.85, 11.034], [7.638, 10.084, 1.932], [10.366, 4.487, 5.245], [2.13, 11.391, 13.665], [8.264, 7.21, 13.687], [7.697, 3.844, 7.721]]}}, "run_times": ["melt and quench on a learned NEP in LAMMPS, and an anneal on PET-MAD-S 1.6, 6 runs (100 atoms): 910 to 1,099 s each on 4 vCPUs (AMD EPYC).", "r²SCAN+rVV10 relaxation in VASP, 6 runs (100 atoms): 702 to 1,440 s each on 16 vCPUs (AMD EPYC).", "r²SCAN response to a field in VASP, 4 runs (100 atoms): 1,385 to 6,054 s each on 16 vCPUs (AMD EPYC, Intel Xeon).", "r²SCAN+rVV10 force constants in VASP, 4 runs (100 atoms): 364 to 931 s each on 16 vCPUs (AMD EPYC, Intel Xeon).", "r²SCAN+rVV10 elastic constants in VASP, 6 runs (100 atoms): 681 to 1,275 s each on 16 vCPUs (AMD EPYC, Intel Xeon).", "HSE06 levels in VASP, 4 runs (100 atoms): 152 to 231 s each on 16 vCPUs (AMD EPYC, Intel Xeon).", "r²SCAN optical spectrum in VASP, 4 runs (100 atoms): 486 to 941 s each on 16 vCPUs (AMD EPYC, Intel Xeon)."]}